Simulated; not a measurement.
{"formula": "K3Mg2USe6", "space_group": "C2/m", "property": "effective masses", "method": {"name": "r²SCAN+rVV10 without spin–orbit coupling or phonons, as the bare bands' conductivity masses, averaged over each edge's carriers at 300 K", "program": "The DFT code and BoltzTraP2 26.3.1"}, "notes": ["A carrier's mass is the harmonic mean over directions.", "The distance to the next band is the least at one k-point, among the states within 0.1 eV of the edge.", "The masses are averaged over magnetic domains.", "The moments are held in their order, which a real crystal may have lost at 300 K. Another order, even of nearly the same energy, can halve or double a heavy mass.", "Values are capped at 50 mₑ. A heavier mass is only rough, and the interpolation's noise can make it far too light.", "In reality an actinide's 5f bands are much changed by spin–orbit coupling and by correlation, which are left out, so the figures for any edge that is made of them are only a rough guide.", "The remaining notes are on the crystal's structure and ground state.", "A partly filled 5f shell has several states in r²SCAN, and a calculation can end in one that is up to 0.1 eV per atom above the lowest, with another gap and another ranking of the magnetic orders.", "The ground state's moments on uranium are the spins alone, without the orbital moments that spin–orbit coupling brings. The real moments on uranium, and their order, may be quite different, or they may vanish.", "r²SCAN puts the filled 5f levels of uranium too high and the empty ones too low, so the real gap may be much wider than r²SCAN's.", "With spin–orbit coupling a gap in r²SCAN+rVV10 is usually too narrow, so it needn't be nearer the real one than the gap without.", "r²SCAN+rVV10 can choose the wrong magnetic order, or give one to a crystal that really has none."], "caution": "Some of these results are doubtful; see the notes after them.", "structure": {"cell": {"a": 6.995, "b": 12.119, "c": 7.9, "beta": 107.14}, "sites": [["K", "2a", 0, 0, 0], ["K", "4g", 0, 0.3315, 0], ["Mg", "4h", 0, 0.1664, 0.5], ["U", "2d", 0, 0.5, 0.5], ["Se", "4i", 0.2353, 0, 0.7006], ["Se", "8j", 0.2326, 0.3341, 0.7]], "relaxed_in": "r²SCAN+rVV10", "starting_structure": "a calculated one from the Alexandria database"}, "values": {"electron_mass_mₑ": 7.9, "electron_masses_by_direction_mₑ": {"along b": 5.0, "along a": 8.1, "normal to the ab plane": 18}, "electron_density_of_states_mass_mₑ": 8.2, "effective_density_of_conduction_states_at_300_K_per_cm3": 5.9e+20, "distance_to_the_next_conduction_band_of_its_spin_eV": 0.01, "hole_mass_mₑ": "over 50", "hole_masses_by_direction_mₑ": {"along a": "over 50", "along b": "over 50", "normal to the ab plane": "over 50"}, "hole_density_of_states_mass_mₑ": 23, "effective_density_of_valence_states_at_300_K_per_cm3": 2.8e+21, "distance_to_the_next_valence_band_of_its_spin_eV": 0.12}, "ground_state": {"method": "r²SCAN+rVV10", "program": "dft", "energy_above_hull_meV_per_atom": 0, "magnetic_order": "antiferromagnetic"}, "notes_on_the_results": {"notes": ["Holes: 1100 mₑ along a, 1500 along b and 6300 normal to the ab plane, with a harmonic mean of 1700. Their density-of-states mass, with all bands and valleys, is 23.3 mₑ. At the edge's own wavevector, the next band of its spin lies 0.25 eV lower. Among the states within 0.1 eV of the edge, that vertical distance falls to about 0.12 eV.", "HSE06 puts a band edge in another valley, so the masses may differ from these.", "The magnetic cell is twice as large as the crystal's primitive cell. That folds the bands, so the next band can be the same one, brought from another wavevector.", "The remaining notes are on the crystal's structure and ground state.", "The ground state's band edges weren't searched for again with spin–orbit coupling, so its gap with that may be too wide."], "on_the_method": {"known_error": "We have no test on magnets or on bands as narrow as its electrons' and holes', whose masses depend strongly on the functional, and whose real carriers often hop as small polarons."}}, "run_times": {"this_property": ["r²SCAN+rVV10 single point with band energies, 6 runs (24 atoms, 90 k-points, spin-polarised): from 91 s (bands at 1 k-point) to 4.9 min (bands at 320 k-points) on 16 vCPUs, summing to 18 min.", "BoltzTraP2, band interpolation and Boltzmann transport (24 atoms, 26 bands, 574 irreducible k-points): 11 s on 4 vCPUs (AMD EPYC).", "Together these used 4.7 vCPU-hours."]}}